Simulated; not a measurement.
{"formula": "Tl9ScTe6", "space_group": "I4/m", "property": "relaxed structure and formation energy", "method": {"name": "r²SCAN+rVV10", "program": "our DFT code"}, "notes": ["A learned potential took the relaxation's first steps, and DFT finished it. No distortion of lower symmetry was looked for, except any that an order of spins or orbitals brings, so the crystal may be unstable against one.", "The values with spin–orbit coupling rest on a further run, with no atom moved. All the others leave it out. In our tests on six compounds, our DFT code and VASP differed by 0.01 eV per atom on average in the coupling's effect on the formation energy.", "The hull is built from a list of measured and predicted phases of these elements, in the same method. Most of those were relaxed by a learned potential and then loosely by DFT, which in a few left the potential's cell as it was.", "In our tests the cohesive energies of 22 transition metals missed by 0.4 eV per atom on average, and a compound carries its elements' errors in proportion.", "Without spin–orbit coupling, which lowers free atoms of Tl, Pb, Bi and Po, the cohesive energy is too high.", "A label such as Tl1 counts that element's sites, in the structure's order.", "The formation energy is relative to hcp Tl, hcp Sc (ferromagnetic in r²SCAN+rVV10, unlike the real metal; the moments lower that metal by about 40 meV per Sc atom) and trigonal Te.", "Our list of phases has no other structure of this formula, so none was compared.", "Without spin–orbit coupling, a narrow gap in r²SCAN+rVV10 of a compound of Sb, Te, Hg or Tl can be too wide as well as too narrow.", "With spin–orbit coupling a gap in r²SCAN+rVV10 is usually too narrow, so it needn't be nearer the real one than the gap without."], "caution": "Some of these results are doubtful; see the notes after them.", "structure": {"cell": {"a": 8.823, "c": 13.041}, "sites": [["Tl", "2a", 0, 0, 0], ["Tl", "16i", 0.1504, 0.3574, 0.3394], ["Sc", "2b", 0, 0, 0.5], ["Te", "4e", 0, 0, 0.2733], ["Te", "8h", 0.1853, 0.3555, 0]], "relaxed_in": "r²SCAN+rVV10", "before_relaxation": {"source": "a calculated one, made by putting other elements into a structure from the Materials Project or the Crystallography Open Database and relaxing it with the learned potential PET-OMat", "space_group": "I4/m", "cell": {"a": 9.01, "c": 13.438}, "sites": [["Tl", "2a", 0, 0, 0], ["Tl", "16i", 0.1346, 0.3406, 0.341], ["Sc", "2b", 0, 0, 0.5], ["Te", "4e", 0, 0, 0.2776], ["Te", "8h", 0.1896, 0.3551, 0]]}}, "values": {"formation_energy_eV_per_atom": -0.524, "energy_above_hull_meV_per_atom": 2, "cohesive_energy_eV_per_atom": 3.05, "band_gap_eV": 0.67, "gap_is_direct": false, "least_direct_gap_eV": 0.88, "density_g_per_cm3": 8.67, "volume_Å3_per_atom": 31.73, "magnetic_order": "none", "formation_energy_with_spin_orbit_eV_per_atom": -0.466, "band_gap_with_spin_orbit_eV": 0.46, "least_direct_gap_with_spin_orbit_eV": 0.67, "dimensions_of_bonding": 3, "is_polar": false, "nearest_neighbours_Å": {"Sc–Te": 2.96, "Tl–Te": 3.16}, "neighbours": {"Tl1": "6 Te (4 at 3.54 and 2 at 3.56 Å) [TlTe₆ octahedron]", "Tl2": "5 Te at 3.16 to 3.64 Å and 4 Tl (3 at 3.48 and 1 at 3.66 Å)", "Sc": "6 Te (2 at 2.96 and 4 at 3.06 Å) [ScTe₆ octahedron]", "Te1": "1 Sc at 2.96 Å and 9 Tl (4 at 3.53, 1 at 3.56 and 4 at 3.64 Å)", "Te2": "1 Sc at 3.06 Å and 7 Tl at 3.16 to 3.57 Å"}, "lowest_mixture_of_other_formulas": [{"formula": "Tl2Te", "space_group": "C2/c", "share_of_atoms": 0.75, "formation_energy_eV_per_atom": -0.342, "structure_is_from": "the Materials Project"}, {"formula": "TlScTe2", "space_group": "R-3m", "share_of_atoms": 0.25, "formation_energy_eV_per_atom": -1.079, "structure_is_from": "the Materials Project"}], "energy_above_that_mixture_meV_per_atom": 2}, "notes_on_the_results": {"notes": ["With a gap as narrow as this crystal's, r²SCAN+rVV10 can put the wrong valley lowest, as it does in Ge.", "Through its 6 Te, Tl1 shares faces with 8 Tl, and corners with 16 Tl (Tl–Te–Tl 104 to 129°) and 6 Sc. Through its 5 Te, Tl2 shares faces with 2 Tl and 1 Sc, edges with 7 Tl, and corners with 14 Tl (Tl–Te–Tl 58 to 157°) and 2 Sc. Through its 6 Te, Sc shares faces with 8 Tl, and corners with 22 Tl.", "No moments survive from a start with parallel spins.", "The band gap is indirect, from Γ to a point near k = (0, 0, 0.35). At their nearest, the two edges' k-points lie 0.17 Å⁻¹ apart. The least direct gap lies at a point near k = (0, 0, 0.26). Here k is in the reciprocal axes of the conventional cell."], "on_the_method": {"known_error": "On compounds with a large volume per atom in our tests, it missed measured formation enthalpies by 0.06 eV per atom and volumes by 1.7% on average. Its competing phases and elements may have used any of our builds. Put on one zero, their energies agreed within 0.13 meV per atom in nine of ten, but about one magnetic run in fifty ended in another state."}}, "run_times": {"relaxation_and_ground_state": ["The learned potential PET-MAD, first guess at the structure, which DFT may not use (16 atoms): 12 s on 4 vCPUs (AMD EPYC).", "Our DFT code, r²SCAN+rVV10 single point, 2 runs (16 atoms): 14 s (3×3×3 k-mesh) and 17 s (16 k-points, spin-polarised) on 4 vCPUs (Intel Xeon).", "Our DFT code, r²SCAN+rVV10 single point (16 atoms, 128 k-points): 13 s on 16 vCPUs (Intel Xeon).", "Our DFT code, r²SCAN+rVV10 relaxation, 2 runs (16 atoms): 9 s (75 k-points, 2 steps) and 29 s (4×4×4 k-mesh, 9 steps) on 16 vCPUs (Intel Xeon).", "Our DFT code, r²SCAN+rVV10 single point with band energies, 3 runs (16 atoms, 4×4×4 k-mesh): from 9 s (bands at 5 k-points) to 20 s (bands at 42 k-points) on 16 vCPUs (Intel Xeon), summing to 43 s.", "Our DFT code, r²SCAN+rVV10+SOC single point with band energies, 2 runs (16 atoms, 3×3×3 k-mesh): 14 s (bands at 10 k-points) and 17 s (with a search for the band edges over many further k-points) on 16 vCPUs.", "Together these used 36 vCPU-minutes."]}}